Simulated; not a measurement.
{"formula": "Ba2PtIn", "space_group": "Cm", "property": "optical response and colour of a metal", "method": {"name": "r²SCAN+rVV10", "program": "dft", "known_error": "In our tests on 21 metals, its reflectance near 633 nm missed the measured one by 4 percentage points in the median, but by 19 to 28 in copper, TiN and AuAl₂, and in an earlier test by 38 in VN."}, "notes": ["The spectrum is that of independent particles, without local fields or spin–orbit coupling. The free electrons' damping isn't calculated, but taken as 0.1 eV. The transitions between bands are smeared by 0.1 eV, and their lifetimes, which would smooth peaks and dips, are left out.", "A reflectance is a flat surface's at normal incidence, and the colour is that of its mirror reflection in daylight. They and ε are means over polarisations. The film is free-standing and has that mean ε, and the sunlight is AM1.5G. The sphere is far smaller than the wavelength, and a value for a range is a mean over photon energy.", "Local fields would change ε most for light polarised perpendicular to its layers.", "The lowest plasmon is taken as the first energy at which ε₁ rises through zero with an ε₂ under 2, or under 5 if that zero is sharp. The strongest peak of energy loss can lie far higher."], "structure": {"cell": {"a": 8.738, "b": 4.422, "c": 8.794, "beta": 106.59}, "sites": [["Ba", "2a", 0, 0, 0], ["Ba", "2a", 0.1471, 0, 0.507], ["Pt", "2a", 0.447, 0, 0.2532], ["In", "2a", 0.7617, 0, 0.2534]], "relaxed_in": "r²SCAN+rVV10", "starting_structure": "a calculated one from the Alexandria database"}, "values": {"unscreened_plasma_energy_of_free_electrons_eV": 2.79, "least_unscreened_plasma_energy_over_polarisations_eV": 2.41, "polarisation_of_plasmon_and_onset": "in the direction in which the crystal conducts best", "lowest_plasmon_eV": 6.86, "interband_onset_eV": null, "reflectance_percent": {"450 nm": 31, "550 nm": 47, "633 nm": 52, "650 nm": 54}, "permittivity_at_633_nm": {"ε1": -4.7, "ε2": 8.0}, "interband_ε2": {"0.5 eV": 50, "0.75 eV": 33, "1 eV": 22, "1.25 eV": 23, "1.5 eV": 15, "2 eV": 7.7, "3 eV": 4.7, "5 eV": 3.2}, "plasmonic_quality_−ε1/ε2_at_633_nm": 0.58, "colour_CIELAB": {"L*": 74, "a*": -2, "b*": 17, "C*": 17}, "sunlight_absorbed_by_an_opaque_piece_percent": 46, "daylight_through_a_10_nm_film_percent": 52, "width_of_hyperbolic_range_eV": 0.0, "absorption_of_a_small_sphere_in_water_um2_per_um3": {"400 to 700 nm": 35, "700 to 1350 nm": 9.1}, "mean_interband_ε2_from_800_to_2500_nm": 28}, "ground_state": {"method": "r²SCAN+rVV10", "program": "dft", "energy_above_hull_meV_per_atom": 106, "magnetic_order": "none"}, "notes_on_the_results": {"notes": ["The free electrons' plasma energy is 2.79 eV (3.3 along a, 2.6 perpendicular to the ab plane and 2.4 along b). The plasmon is given for light polarised in the direction in which the crystal conducts best. That polarisation's ε₁ first rises through zero at 2.70 eV, but with an ε₂ of 3.6 that is too damped to count as a plasmon. With such a loss a zero counts only if its width is under a fifth of its energy, and this one's width is 0.91 eV. The lowest zero that is sharp, or has little loss, is the plasmon at 6.86 eV.", "Up to 8 eV, the mean ε₂ of the transitions between bands has local peaks of 54 at 0.6 eV, 6.2 at 3.9 eV and 2.6 at 7.0 eV. For light polarised in the direction in which the crystal conducts best, the ε₂ of the transitions between bands is already over 1 at 0.3 eV, the lowest energy that is looked at, so no onset is given. A clear window, in which it stays under 1 just above the plasmon, is looked for only where the plasmon lies under 5 eV.", "At 633 nm, by axis, ε is −7.2 + 11i along b, −5.6 + 7.2i at 7° from a and −1.1 + 5.4i nearly perpendicular to the ab plane. Depending on the polarisation, the reflectance runs from 38 to 61%, a contrast of 22 points by the unrounded values.", "Between 0.5 and 5 eV, a small sphere of it in water absorbs with its most prominent peak at 2.49 eV, where its cross-section for each volume is 48 μm² per μm³ and ε is −2.4 + 3.5i for the polarisation that absorbs most. By 5 eV that cross-section has risen further, to 120. The sphere's plasmon needs ε₁ near −3.5 and a small ε₂.", "From 2.18 eV to 3.99 eV, ε₁ is negative for one polarisation and positive for another, and that is the widest of several such stretches. But to count as hyperbolic it has to be larger in size than ε₂ in both, and no such range is 0.05 eV wide. Within that stretch it comes nearest at 2.96 eV, where ε is −3.6 + 5.6i along b and 2.1 + 4.2i at 28° from c."]}, "run_times": {"this_property": ["r²SCAN+rVV10 single point with independent-particle optics (4 atoms, 405 k-points, 84 bands, k·p interpolation between the k-points): 2.1 min on 4 vCPUs (AMD EPYC)."]}}